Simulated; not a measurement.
{"formula": "C14H9IN4O2", "space_group": "P2_1", "property": "spin–orbit splittings at the band edges", "method": {"name": "r²SCAN with spin–orbit coupling", "program": "dft", "known_error": "In our tests on 11 semiconductors with no atom heavier than tellurium, r²SCAN's split-off energies were typically 5% under the measured ones (in Carrier and Wei, arXiv:cond-mat/0403409), while its gaps are usually too narrow, and its spin splittings have had only one test against measurement (Sakano et al., arXiv:1205.3005)."}, "notes": ["The bands, and so the gap, were made self-consistent with spin–orbit coupling, with no atom moved.", "Coordinates of k are in the reciprocal axes of the conventional cell."], "caution": "The crystal's structure or ground state is in some doubt; see the notes after the results.", "values": {"r²SCAN_gap_without_the_coupling_eV": 1.85, "r²SCAN_gap_with_the_coupling_eV": 1.81, "valence_top_at": "zone-boundary point k = (0.5, 0, −0.5)", "conduction_bottom_at": "zone-boundary point k = (0.5, 0, 0)", "valence_spin_splitting_meV": 0, "valence_spin_splitting_coefficient_α_eV_Å": 0.11, "conduction_spin_splitting_meV": 0, "conduction_spin_splitting_coefficient_α_eV_Å": "under 0.05"}, "structure": {"cell": {"a": 5.457, "b": 10.958, "c": 11.005, "beta": 95.35}, "sites": [["C", "2a", -0.0034, 0, 0.0172], ["C", "2a", 0.0283, 0.6758, 0.4817], ["C", "2a", 0.0542, 0.4499, 0.0982], ["C", "2a", 0.0387, 0.304, 0.696], ["C", "2a", 0.0905, 0.7112, 0.3676], ["C", "2a", 0.0801, 0.1628, 0.2498], ["C", "2a", 0.0965, 0.9776, 0.8106], ["C", "2a", 0.1562, 0.2368, 0.4643], ["C", "2a", 0.1935, 0.0809, 0.0438], ["C", "2a", 0.2271, 0.3642, 0.6447], ["C", "2a", 0.2434, 0.1265, 0.1684], ["C", "2a", 0.2804, 0.3324, 0.5278], ["C", "2a", 0.2866, 0.061, 0.8331], ["C", "2a", 0.3308, 0.1144, 0.9475], ["H", "2a", -0.0082, 0.329, 0.7861], ["H", "2a", 0.0636, 0.9373, 0.7206], ["H", "2a", 0.1183, 0.6701, 0.7585], ["H", "2a", 0.12, 0.4779, 0.9112], ["H", "2a", 0.119, 0.5998, 0.5298], ["H", "2a", 0.2099, 0.3891, 0.1161], ["H", "2a", 0.236, 0.6636, 0.3265], ["H", "2a", 0.3293, 0.4377, 0.6919], ["H", "2a", 0.3972, 0.0856, 0.7603], ["O", "2a", 0.3665, 0.9483, 0.4654], ["O", "2a", 0.4058, 0.4362, 0.3627], ["N", "2a", 0.225, 0.1956, 0.351], ["N", "2a", 0.4552, 0.4098, 0.4705], ["N", "2a", 0.4655, 0.1785, 0.3351], ["N", "2a", 0.4758, 0.137, 0.2255], ["I", "2a", 0.4125, 0.7584, 0.0374]], "relaxed_in": "r²SCAN+rVV10", "starting_structure": "a measured one from the Crystallography Open Database"}, "ground_state": {"method": "r²SCAN+rVV10", "program": "dft", "energy_above_hull_meV_per_atom": 423, "magnetic_order": "none"}, "notes_on_the_results": {"notes": ["Without the coupling, neither edge is a threefold level that lies clear of the other bands, so no split-off energy is given.", "Spins at the valence edge: the band's two branches lie within 1 meV of each other. Near the zone-boundary point k = (0.5, 0, −0.5) they part by 2αk, with a linear coefficient α of 0.11 eV Å along [0 1 0], under 0.05 roughly along [1 0 0], and next to nothing at right angles to both. The spins point towards the point or away from it, in a radial pattern. Their component along any one axis makes up at most 89% of their squared length, with each direction of k weighted by its splitting squared. Rashba's pattern makes up 0% of the spins' squared length, with the same weights.", "Spins at the conduction edge: the band's two branches lie within 1 meV of each other. Near the zone-boundary point k = (0.5, 0, 0) they have no splitting that is linear in k, or one with a coefficient under 0.05 eV Å.", "The remaining notes are on the crystal's structure and ground state.", "Its volume ends 6% smaller than in the measured structure from which it began. The calculation leaves out thermal and zero-point expansion.", "In our tests on crystals of molecules, so narrow a gap in r²SCAN+rVV10 was typically 25 to 40% narrower than HSE06's, which may itself be too narrow."]}, "run_times": {"this_property": ["r²SCAN single point, 2 runs (60 atoms): 17 s (16 k-points) and 58 s (72 k-points) on 16 vCPUs (Intel Xeon).", "r²SCAN single point with band energies, 3 runs (60 atoms, 16 k-points): from 21 s (bands at 20 k-points) to 37 s (bands at 22 k-points) on 16 vCPUs, summing to 90 s.", "r²SCAN+SOC single point with band energies (60 atoms, 16 k-points, with a search for the band edges over many further k-points): 3.1 min on 16 vCPUs (Intel Xeon).", "Together these used 94 vCPU-minutes."]}}